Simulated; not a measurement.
{"formula": "Ag2ZnGeS4", "space_group": "I-4", "property": "effective masses", "method": {"name": "r²SCAN without spin–orbit coupling or phonons, as the bare bands' conductivity masses, averaged over each edge's carriers at 300 K", "program": "The DFT code and BoltzTraP2 26.3.1", "known_error": "In our tests against HSE06 with spin–orbit coupling, r²SCAN's mean masses were 8% off for the electrons of 12 semiconductors and 13% off for the holes of nine, which were mostly too light."}, "notes": ["A carrier's mass is the harmonic mean over directions.", "The distance to the next band is the least at one k-point, among the states within 0.1 eV of the edge.", "The remaining notes are on the crystal's structure and ground state.", "r²SCAN puts Cu's and Ag's filled d levels too high, so such a compound's gap is typically 0.6 to 1.1 eV too narrow, and can close."], "structure": {"cell": {"a": 5.744, "c": 10.411}, "sites": [["Ag", "2a", 0, 0, 0], ["Ag", "2c", 0, 0.5, 0.25], ["Zn", "2b", 0, 0, 0.5], ["Ge", "2d", 0, 0.5, 0.75], ["S", "8g", 0.2101, 0.2598, 0.6275]], "relaxed_in": "r²SCAN", "starting_structure": "a calculated one from the Materials Project"}, "values": {"electron_mass_mₑ": 0.2, "electron_masses_by_direction_mₑ": {"in the ab plane": 0.2, "along c": 0.19}, "electron_density_of_states_mass_mₑ": 0.19, "effective_density_of_conduction_states_at_300_K_per_cm3": 2.1e+18, "conduction_bottom_at": "Γ", "distance_to_the_next_conduction_band_eV": 1.5, "hole_mass_mₑ": 1.1, "hole_masses_by_direction_mₑ": {"in the ab plane": 1.2, "along c": 0.9}, "hole_density_of_states_mass_mₑ": 1.6, "effective_density_of_valence_states_at_300_K_per_cm3": 4.9e+19, "valence_top_at": "Γ", "distance_to_the_next_valence_band_eV": 0.16}, "ground_state": {"method": "r²SCAN", "program": "dft", "energy_above_hull_meV_per_atom": 0, "magnetic_order": "none"}, "run_times": {"this_property": ["r²SCAN single point with band energies (8 atoms, 4×4×4 k-mesh, bands at 48 k-points): 23 s on 4 vCPUs (AMD EPYC).", "r²SCAN single point with band energies, 5 runs (8 atoms, 4×4×4 k-mesh): from 6 s (bands at 166 k-points) to 24 s (bands at 320 k-points) on 16 vCPUs (AMD EPYC), summing to 77 s.", "BoltzTraP2, band interpolation and Boltzmann transport (8 atoms, 4 bands, 719 irreducible k-points): 25 s on 4 vCPUs (Intel Xeon).", "Together these used 24 vCPU-minutes."]}}